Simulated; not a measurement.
{"material": "Ta2V3Si", "space_group": "P6_3/mmc (194)", "method": "Plane-wave PAW DFT in our DFT code, on a perfect, fully ordered crystal, which may really be disordered, or stable only at another pressure or temperature. The main method, r²SCAN, relaxed it at 0 K within its space group, and searched its primitive cell for a lower electronic or magnetic state. Its Fermi surface is in r²SCAN, PBEsol, LAK (the meta-GGA of Lebeda, Aschebrock and Kümmel), HSE06 and r²SCAN with spin–orbit coupling, all from that structure and any moments, with no further search. Spin–orbit coupling is left out unless it's named. The interpolated bands were cut into sheets at a row of energies, for a thermal mean at 295 K, and Chambers's formula was summed over the electrons' semiclassical orbits on them, without magnetic breakdown. Except in any section on phonons, the scattering isn't calculated. Every state is assumed to have either the same mean free path λ or the same relaxation time, whose size then cancels from the weak-field Hall coefficient. In r²SCAN, PBEsol, LAK, HSE06 and r²SCAN with spin–orbit coupling the sheets are the program's coarser ones, since the run with the usual ones failed. The Hall tensors for assumed scattering in r²SCAN, PBEsol, LAK, HSE06 and r²SCAN with spin–orbit coupling, at 295 K, and any bands' parts of them, come instead from further runs, in which our own code summed the weak-field limit of Chambers's formula over the sheets' triangles, with no orbits. Those sheets were cut at the usual accuracy, though in LAK, HSE06 and r²SCAN with spin–orbit coupling without the program's optional refinement.", "definitions": "The Hall tensor R is that of E = (R B) × J, and is negative for electrons. Its mean is a third of its trace. The Hall density is 1/|eR|, from that mean, and counts the carriers only for a single round pocket. ρλ is the resistivity times an equal path, and its mean is that of the mean conductivity. The Hall mobility is the size of the mean R over the mean resistivity, so in an anisotropic metal it mixes directions. It's left out where the anisotropy is extreme, or puts it above the mobility for every choice of axes. The ballistic conductance is per area of the named plane. x lies along a, y in the plane of a and b, and z at right angles to both.", "tests": "Our tests, as shares of a Hall tensor's largest component (or of 0.5e-10 m³/C, if that is more), for assumed scattering: in the main method, finer meshes and sheets moved about 4,000 metals' tensors at 0 K by a median 0.3%, about one in 100 by over 10%, and the worst by 56%. Our own sum over the triangles stands in for the orbits where the usual sheets failed, where ρλ differs over tenfold between directions, or where the tensors at 0 and 295 K lie very far apart. In PBEsol, VASP with BoltzTraP2 repeated 131 cells of up to 8 atoms within a median 2.5% for equal paths and 5% for equal times, though a tenth were over about 20% off, and the worst 73%. The finer settings moved the mean transverse magnetoresistance at 100 T nm by a median 0.3% of itself and up to 20%, where it's over 0.001%. HSE06's k-mesh is twice as coarse as the others', and neither it nor the phonons' meshes were tested.", "lab_check": "Our Hall coefficients missed their lab check, which was fixed beforehand for equal paths. In 15 nonmagnetic compounds at room temperature, two of them silicides and none an aluminide, the main method's differed from the measured ones by a median 59%, with one sign wrong, and 5 of 14 elements' signs were wrong too. For equal times the compounds' differed by 57%, with no sign wrong. With the phonons' own scattering they differed by 39%, with no sign wrong, in the 14 that gave a value. Most of the measurements are of films or were read off figures, and three doubtful ones were left out. Other studies of three of our worst misses, which we looked for only afterwards, differ from those used by up to tenfold and lie nearer to ours, so these figures may overstate our errors up to twofold.", "doubts": ["Some of these results are doubtful; see the notes after them."], "with_the_phonons'_scattering": "Its phonons weren't calculated, so its stability is unchecked too.", "Hall_coefficient_at_295_K_for_assumed_scattering_1e-10_m3_C": {"r²SCAN": {"equal_mean_free_paths": {"field along a": 3.21, "field along c": -2.99, "mean": 1.14}, "equal_relaxation_times": {"field along a": 3.85, "field along c": -0.621, "mean": 2.36}}, "PBEsol": {"equal_mean_free_paths": {"field along a": 3.04, "field along c": -2.34, "mean": 1.25}, "equal_relaxation_times": {"field along a": 3.19, "field along c": 0.039, "mean": 2.14}}, "LAK": {"equal_mean_free_paths": {"field along a": 3.71, "field along c": -3.51, "mean": 1.3}, "equal_relaxation_times": {"field along a": 4.84, "field along c": -2.09, "mean": 2.53}}, "HSE06": {"equal_mean_free_paths": {"field along a": 4.48, "field along c": -4.77, "mean": 1.4}, "equal_relaxation_times": {"field along a": 6.29, "field along c": -2.13, "mean": 3.48}}, "r²SCAN with spin–orbit coupling": {"equal_mean_free_paths": {"field along a": 3.47, "field along c": -3.86, "mean": 1.02}, "equal_relaxation_times": {"field along a": 3.92, "field along c": -1.23, "mean": 2.2}}}, "its_mean_for_equal_paths": {"sign": "All 5 methods with a value have it positive, though they share that assumption.", "range_across_methods_1e-10_m3_C": 0.38, "as_percent_of_their_mean_size": 31.0}, "from_that_mean": {"r²SCAN": {"sign": "as of holes", "Hall_density_1e22_per_cm3": 5.46, "Hall_density_per_atom": 0.795, "Hall_mobility_for_each_nm_of_path_cm2_V_s": 0.932}, "PBEsol": {"sign": "as of holes", "Hall_density_1e22_per_cm3": 5.0, "Hall_density_per_atom": 0.728, "Hall_mobility_for_each_nm_of_path_cm2_V_s": 1.06}, "LAK": {"sign": "as of holes", "Hall_density_1e22_per_cm3": 4.79, "Hall_density_per_atom": 0.697, "Hall_mobility_for_each_nm_of_path_cm2_V_s": 1.03}, "HSE06": {"sign": "as of holes", "Hall_density_1e22_per_cm3": 4.47, "Hall_density_per_atom": 0.651, "Hall_mobility_for_each_nm_of_path_cm2_V_s": 1.01}, "r²SCAN with spin–orbit coupling": {"sign": "as of holes", "Hall_density_1e22_per_cm3": 6.09, "Hall_density_per_atom": 0.887, "Hall_mobility_for_each_nm_of_path_cm2_V_s": 0.786}}, "by_band_in_r²SCAN_for_equal_paths": {"about": "The bands near the Fermi level, upwards in energy, but for those with next to no part. Two that a screw axis sticks together on a face of the zone count as one.", "bands": [{"percent_of_the_conductivity": 14.1, "part_of_the_mean_Hall_coefficient_1e-10_m3_C": 2.07}, {"percent_of_the_conductivity": 79.6, "part_of_the_mean_Hall_coefficient_1e-10_m3_C": 0.242}, {"percent_of_the_conductivity": 6.3, "part_of_the_mean_Hall_coefficient_1e-10_m3_C": -1.17}]}, "magnetoresistance": {"about": "The rise of the resistivity in a field, in % and to no finer than 0.001, for equal paths. It depends only on the field times the path. A mean is over fields and currents along x, y and z. These values have no lab check.", "transverse_mean": {"r²SCAN": {"100 T nm": 3.0, "1000 T nm": 54.0}, "PBEsol": {"100 T nm": 3.0, "1000 T nm": 57.0}, "LAK": {"100 T nm": 3.1, "1000 T nm": 56.0}, "HSE06": {"100 T nm": 2.1, "1000 T nm": 44.0}, "r²SCAN with spin–orbit coupling": {"100 T nm": 3.0, "1000 T nm": 59.0}}, "longitudinal_mean": {"r²SCAN": {"100 T nm": 1.2, "1000 T nm": 21.0}, "PBEsol": {"100 T nm": 1.1, "1000 T nm": 19.0}, "LAK": {"100 T nm": 1.4, "1000 T nm": 23.0}, "HSE06": {"100 T nm": 0.88, "1000 T nm": 19.0}, "r²SCAN with spin–orbit coupling": {"100 T nm": 0.98, "1000 T nm": 20.0}}, "in_r²SCAN_at_100_T_nm": {"field along x": {"current along x": 1.5, "current along y": 3.1, "current along z": 2.7}, "field along y": {"current along x": 3.1, "current along y": 1.5, "current along z": 2.8}, "field along z": {"current along x": 3.1, "current along y": 3.1, "current along z": 0.54}}}, "Fermi_surface": {"r²SCAN": {"rho_lambda_1e-16_ohm_m2": {"along a": 14.8, "along c": 9.14, "mean": 12.3}, "mean_speed_1e5_m_s": 2.96, "ballistic_conductance_1e15_S_m2": {"(0001)": 0.698, "(10-10)": 0.525, "(11-20)": 0.537, "(10-11)": 0.59}}, "PBEsol": {"rho_lambda_1e-16_ohm_m2": {"along a": 13.8, "along c": 9.11, "mean": 11.8}, "mean_speed_1e5_m_s": 2.98, "ballistic_conductance_1e15_S_m2": {"(0001)": 0.71, "(10-10)": 0.556, "(11-20)": 0.57, "(10-11)": 0.617}}, "LAK": {"rho_lambda_1e-16_ohm_m2": {"along a": 15.6, "along c": 9.23, "mean": 12.7}, "mean_speed_1e5_m_s": 2.75, "ballistic_conductance_1e15_S_m2": {"(0001)": 0.687, "(10-10)": 0.501, "(11-20)": 0.511, "(10-11)": 0.568}}, "HSE06": {"rho_lambda_1e-16_ohm_m2": {"along a": 17.8, "along c": 9.69, "mean": 13.9}, "mean_speed_1e5_m_s": 3.41, "ballistic_conductance_1e15_S_m2": {"(0001)": 0.647, "(10-10)": 0.448, "(11-20)": 0.453, "(10-11)": 0.518}}, "r²SCAN with spin–orbit coupling": {"rho_lambda_1e-16_ohm_m2": {"along a": 15.8, "along c": 9.66, "mean": 13.0}, "mean_speed_1e5_m_s": 2.69, "ballistic_conductance_1e15_S_m2": {"(0001)": 0.656, "(10-10)": 0.489, "(11-20)": 0.501, "(10-11)": 0.556}}}, "at_0_K": {"Hall_coefficient_1e-10_m3_C": {"r²SCAN": {"equal_mean_free_paths": {"field along a": 3.05, "field along c": -4.97, "mean": 0.38}, "equal_relaxation_times": {"field along a": 3.9, "field along c": -1.35, "mean": 2.15}}}, "largest_change_of_a_component_with_finer_meshes_and_sheets_in_r²SCAN": {"equal_mean_free_paths": {"1e-10_m3_C": 0.006, "percent_of_the_largest_component": 0.1}, "equal_relaxation_times": {"1e-10_m3_C": 0.005, "percent_of_the_largest_component": 0.1}}}, "copper_calculated_likewise": {"Hall_coefficient_at_295_K_1e-10_m3_C": {"with_the_phonons'_scattering": {"r²SCAN": -0.399, "PBEsol": -0.389, "RPBE": -0.477}, "equal_mean_free_paths": {"r²SCAN": -0.357, "PBEsol": -0.358, "LAK": -0.35, "HSE06": -0.375}, "equal_relaxation_times": {"r²SCAN": -0.452, "PBEsol": -0.453, "LAK": -0.444, "HSE06": -0.472}}, "transverse_magnetoresistance_at_100_T_nm_percent": {"r²SCAN": 0.027, "PBEsol": 0.027, "LAK": 0.027, "HSE06": 0.028}}, "structure_in_r²SCAN": {"conventional_cell": {"lengths_A": [4.9169, 4.9169, 8.3457], "angles_deg": [90.0, 90.0, 120.0]}, "primitive_vectors_A": [[4.9169, 0.0, 0.0], [-2.4585, 4.2582, 0.0], [0.0, 0.0, 8.3457]], "fractional_sites": [["Ta", 0.3333, 0.6667, 0.0616], ["Ta", 0.6667, 0.3333, 0.5616], ["Ta", 0.6667, 0.3333, 0.9384], ["Ta", 0.3333, 0.6667, 0.4384], ["V", 0.8292, 0.6584, 0.25], ["V", 0.3416, 0.1708, 0.25], ["V", 0.8292, 0.1708, 0.25], ["V", 0.1708, 0.3416, 0.75], ["V", 0.6584, 0.8292, 0.75], ["V", 0.1708, 0.8292, 0.75], ["Si", 0.0, 0.0, 0.0], ["Si", 0.0, 0.0, 0.5]]}, "notes_on_the_results": {"doubts": ["In HSE06 the program warned of a possible lower state, with a gap or unpaired spins, though true metals can get that warning too. None was searched for."]}, "run_times": ["r²SCAN relaxation of the crystal, with a search for lower electronic states, in our DFT code (12 atoms): 213 s on 32 vCPUs (AMD EPYC 9755).", "r²SCAN Fermi sheets at 295 K, with their orbits in a magnetic field, in our DFT code, in which at least one calculation stopped for want of memory: 49 s on 16 vCPUs (AMD EPYC).", "r²SCAN Fermi sheets at 295 K, with their orbits in a magnetic field, in our DFT code (12 atoms): 198 s on 16 vCPUs (Intel Xeon).", "r²SCAN Fermi sheets at 0 K, with their orbits in a magnetic field, in our DFT code, 2 runs (12 atoms): 18 to 189 s each on 16 vCPUs (AMD EPYC 9R45, Intel Xeon).", "PBEsol Fermi sheets at 295 K, with their orbits in a magnetic field, in our DFT code, in which at least one calculation stopped for want of memory: 40 s on 16 vCPUs (AMD EPYC).", "PBEsol Fermi sheets at 295 K, with their orbits in a magnetic field, in our DFT code (12 atoms): 314 s on 16 vCPUs (Intel Xeon).", "LAK Fermi sheets at 295 K, with their orbits in a magnetic field, in our DFT code, in which at least one calculation stopped for want of memory: 75 s on 16 vCPUs (AMD EPYC 9755).", "LAK Fermi sheets at 295 K, with their orbits in a magnetic field, in our DFT code (12 atoms): 348 s on 16 vCPUs (Intel Xeon).", "HSE06 Fermi sheets at 295 K, with their orbits in a magnetic field, in our DFT code, in which at least one calculation stopped for want of memory: 124 s on 16 vCPUs (AMD EPYC).", "HSE06 Fermi sheets at 295 K, with their orbits in a magnetic field, in our DFT code (12 atoms): 141 s on 16 vCPUs (Intel Xeon).", "r²SCAN with spin–orbit coupling Fermi sheets at 295 K, with their orbits in a magnetic field, in our DFT code, in which at least one calculation stopped for want of memory: 373 s on 16 vCPUs (Intel Xeon).", "r²SCAN with spin–orbit coupling Fermi sheets at 295 K, with their orbits in a magnetic field, in our DFT code (12 atoms): 154 s on 16 vCPUs (AMD EPYC).", "r²SCAN Fermi sheets at 295 K, for the sum over their triangles, in our DFT code (12 atoms): 217 s on 16 vCPUs (AMD EPYC).", "PBEsol Fermi sheets at 295 K, for the sum over their triangles, in our DFT code, 2 runs (12 atoms): 130 to 437 s each on 16 vCPUs (Intel Xeon).", "LAK Fermi sheets at 295 K, for the sum over their triangles, in our DFT code (12 atoms): 76 s on 16 vCPUs (AMD EPYC).", "HSE06 Fermi sheets at 295 K, for the sum over their triangles, in our DFT code (12 atoms): 119 s on 16 vCPUs (AMD EPYC).", "r²SCAN with spin–orbit coupling Fermi sheets at 295 K, for the sum over their triangles, in our DFT code, in which at least one calculation stopped for want of memory: 177 s on 16 vCPUs (Intel Xeon).", "r²SCAN with spin–orbit coupling Fermi sheets at 295 K, for the sum over their triangles, in our DFT code (12 atoms): 135 s on 32 vCPUs (AMD EPYC)."]}